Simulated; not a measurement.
{"formula": "VPt3", "space_group": "Pm-3m", "property": "Bader charges", "method": {"name": "r²SCAN, with Bader's analysis of the density", "program": "our DFT code", "known_error": "In our tests on over 100 crystals, our DFT code's and VASP's mean charges of an element differed by 0.01 e in the median, and by about 0.3 e at most, in perchlorates, where our DFT code's match a calculation with all the electrons."}, "notes": ["A Bader charge is not an oxidation state: in a salt it's usually smaller, and in an alloy it also counts how the atoms share the space.", "Our own script averages the atoms' charges, and gives any maximum of the density on a bond between two like atoms of a non-metal or metalloid to those atoms.", "Electrons between the atoms, as in an electride, count as an atom's unless the density has a maximum there.", "The values leave out spin–orbit coupling.", "The remaining notes are on the crystal's structure and ground state.", "r²SCAN can give a metal moments that are too large, or that the real one lacks, and can choose the wrong order."], "values": {"mean_charges_e": {"V": 1.4, "Pt": -0.47}, "mean_basin_volumes_Å3": {"V": 9.2, "Pt": 16.7}}, "structure": {"cell": {"a": 3.899}, "sites": [["V", "1a", 0, 0, 0], ["Pt", "3c", 0, 0.5, 0.5]], "relaxed_in": "r²SCAN", "starting_structure": "a measured one from the Crystallography Open Database"}, "ground_state": {"method": "r²SCAN", "program": "our DFT code", "energy_above_hull_meV_per_atom": 0, "magnetic_order": "ferromagnetic"}, "run_times": {"this_property": ["Our DFT code, r²SCAN single point with Bader charges (4 atoms, 3,456 k-points, spin-polarised): 64 s on 4 vCPUs (Intel Xeon)."]}}